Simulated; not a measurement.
{"formula": "RbAgZrSeS2", "space_group": "P2_1/m", "property": "lattice thermal conductivity", "of": {"temperature_K": 600}, "method": {"name": "the phonons' Boltzmann equation with three-phonon, four-phonon and isotope scattering, and wave-like tunnelling between branches, on forces from r²SCAN+rVV10", "program": "The DFT code, phono3py 4.13 and FourPhonon 1.3, with our own scripts for the force constants", "known_error": "In our tests near 300 K, some in PBEsol, crystals that were too anharmonic for this method or had imaginary modes came out at 0.3 to 4 times the measured value."}, "notes": ["Se and S are ordered here on sites with like surroundings, over which a real sample may mix them at random. The conductivity is the ordered model's. Scattering by disorder is left out, so the disordered alloy's may be several times lower, above all where it mixes unlike masses.", "Wavevectors q are in the reciprocal axes of the conventional cell.", "The remaining notes are on the crystal's structure and ground state.", "r²SCAN+rVV10 puts Cu's and Ag's filled d levels too high, so such a compound's gap is typically 0.6 to 1.1 eV too narrow, and can close."], "caution": "Some of these results are doubtful; see the notes after them.", "values": {"conductivity_W_per_m_K": null}, "structure": {"cell": {"a": 8.431, "b": 3.875, "c": 9.784, "beta": 110.69}, "sites": [["Rb", "2e", 0.235, 0.25, 0.2583], ["Ag", "2e", 0.0718, 0.25, 0.6066], ["Zr", "2e", 0.6836, 0.25, 0.1522], ["Se", "2e", 0.7297, 0.25, 0.4353], ["S", "2e", 0.1223, 0.25, 0.8734], ["S", "2e", 0.5347, 0.25, 0.8693]], "relaxed_in": "r²SCAN+rVV10", "starting_structure": "a calculated one from the Open Quantum Materials Database"}, "ground_state": {"method": "r²SCAN+rVV10", "program": "dft", "energy_above_hull_meV_per_atom": 0, "magnetic_order": "none"}, "notes_on_the_results": {"notes": ["The conductivity isn't settled, since at 600 K the calculated widths of its phonons are on average 9.0% of their frequencies, and we trust this perturbation theory only up to 8%. The fitted force constants give no imaginary phonon.", "The solution itself came to 0.69 W/(m K), as a mean over directions. That and the figures below may be far off, and count as no values. In our tests, crystals that were too anharmonic mostly came out at 0.4 to 0.9 times their measured conductivities, but CuI at 4 times. The force constants were fitted to the forces in 118 randomly displaced supercells, with Born charges found by perturbation theory with r²SCAN.", "By direction, the solution came to 0.44 W/(m K) along a, 1.00 along b and 0.53 along c, and its principal values are 0.37, 0.71 and 1.00. The lowest lies 26° from a.", "The heat capacity is 1.64 MJ/(m³ K). In displacements as large as classical thermal motion's, the cubic forces are 29% of the harmonic ones. The strongest bonds set that figure, which says little of a loosely held atom. Over all the modes, most of which carry little heat, the phonons' widths are on average 9.0% of their frequencies. Four-phonon collisions make 20% of the scattering of those that carry the heat.", "Half of the heat is carried by phonons below 30 cm⁻¹, and nine tenths below 143, in a spectrum that reaches 332. Half is carried by free paths of over 12 nm, in modes that hold 0.51% of the heat capacity. Half is carried by phonons that are faster than 2.1 km/s, and half by those that live longer than 5.8 ps. These medians follow whichever modes still carry the heat, so more scattering can raise them. Those figures are of the mean over directions. In the worst one, half of the heat is carried by modes that hold 0.12% of the heat capacity, and the carriers' velocities have a median component that way of 1.4 km/s, and their lifetimes a median of 10 ps. In the best, those are 1.1%, 1.7 km/s and 2.7 ps.", "By frequency, in steps of 25 cm⁻¹ from zero, the shares of the heat are 42, 30, 5, 6, 5, 3, 1, 2, 1 and 1%, with 5% above 250. By branch, counted from the lowest at each wavevector, the first 6 carry 22, 23, 25, 3, 1 and 1%, and the other 30 together 25%.", "These are the 8 modes with the largest shares of the heat on this mesh of 735 wavevectors, each with its number of equivalent wavevectors, its frequency, speed and lifetime, and their joint share: branch 3 at q = (1/7, 0, 0), ×2, 20 cm⁻¹, 4.0 km/s, 28 ps, 6.1%; branch 3 at q = (0, 1/15, 0), ×2, 24 cm⁻¹, 3.8 km/s, 17 ps, 3.6%; branch 3 at q = (0, 0, 1/7), ×2, 21 cm⁻¹, 4.2 km/s, 12 ps, 2.5%; branch 2 at q = (0, 1/15, 0), ×2, 15 cm⁻¹, 2.6 km/s, 20 ps, 2.0%; branch 3 at q = (1/7, 1/15, 0), ×4, 32 cm⁻¹, 3.5 km/s, 6.6 ps, 2.0%; branch 3 at q = (1/7, 0, −1/7), ×2, 20 cm⁻¹, 2.9 km/s, 17 ps, 1.9%; branch 2 at q = (0, 0, 1/7), ×2, 12 cm⁻¹, 2.4 km/s, 26 ps, 1.8%; branch 2 at q = (0, 1/15, 1/7), ×4, 19 cm⁻¹, 2.3 km/s, 15 ps, 1.8%. The modes nearest Γ also stand for the longer waves that the mesh misses, so their shares, and those of the lowest frequencies, depend on the mesh. The four-phonon rates are sampled at random, so the lifetime and share of a mode that is scattered mostly that way can be far off.", "It would be 21% higher without four-phonon scattering, the same with one isotope of each element, and 1% lower by relaxation times, which treat every collision as resisting the flow. Tunnelling between modes gives 26% of it, or 0.18 W/(m K), which is left out of the shares of the heat above. Our own correction for the longest sound waves, which phono3py's mesh samples poorly, gives 12% of the conductivity. In grains of 100 nm, whose walls scatter every phonon, it is 0.60 W/(m K), or 87% as much. That includes 0.18 W/(m K) of tunnelling, which was calculated again with the walls' scattering added to the modes' widths. Of the heat in those grains, tunnelling aside, half is carried below 33 cm⁻¹ and nine tenths below 181, and the lowest three branches carry 63%. With tunnelling, the conductivity within such a grain is 0.36 W/(m K) along a, 0.91 along b and 0.44 along c. Tunnelling isn't calculated again for the mean values without four-phonon scattering and with one isotope of each element, but is held at 0.18 W/(m K).", "By the fitted force constants, the lowest optical mode at Γ is 46 cm⁻¹, with 48% of its kinetic energy on Rb, 21% on Ag and 16% on Zr; and the lowest mode of the waves that double the cell, at q = (1/2, 0, 1/2), is 19 cm⁻¹, with 30% of its kinetic energy on Ag, 25% on Zr, 23% on Se and 14% on S. Under 40 cm⁻¹ the fit can be off by tens of cm⁻¹, and can hide a weak instability. A mode can be low because its atoms are heavy, so these shares needn't show which atom is held most loosely.", "At 600 K its phonons are strongly damped. Heat then also shifts their frequencies, which is left out, and can change the value by a third or more.", "A separate calculation of its harmonic spectrum, by frozen waves, found no imaginary mode at its own wavevectors."]}, "run_times": {"this_property": ["Drawing of randomly displaced supercells: 2 s on 4 vCPUs (AMD EPYC).", "r²SCAN+rVV10 single point, 122 runs: from 8 s (36 atoms, 2×2×2 k-mesh) to 72 s (60 atoms, 18 k-points) on 16 vCPUs (Intel Xeon), summing to 42 min.", "r²SCAN DFPT permittivity and Born charges with their ground state (12 atoms, 140 k-points, further k-points of its own for the field's response): 3.4 min on 16 vCPUs (Intel Xeon).", "phono3py and FourPhonon, phonon Boltzmann transport with three-phonon scattering and randomly sampled four-phonon processes, after a fit of force constants to given forces (12 atoms, 735 three-phonon q-points): 14 min on 16 vCPUs (Intel Xeon).", "Together these used 16 vCPU-hours."]}}